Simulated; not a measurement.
{"formula": "Na3InCl6", "space_group": "P-31c", "property": "spin–orbit splittings at the band edges", "method": {"name": "r²SCAN with spin–orbit coupling", "program": "dft", "known_error": "In our tests on 11 semiconductors with no atom heavier than tellurium, r²SCAN's split-off energies were typically 5% under the measured ones (in Carrier and Wei, arXiv:cond-mat/0403409), while its gaps are usually too narrow, and its spin splittings have had only one test against measurement (Sakano et al., arXiv:1205.3005)."}, "notes": ["The bands, and so the gap, were made self-consistent with spin–orbit coupling, with no atom moved.", "The crystal has an inversion, which with time reversal keeps every level twofold, so no band's spins are split.", "Coordinates of k are in the reciprocal axes of the conventional cell.", "The remaining notes are on the crystal's structure and ground state.", "The gap of a halide in r²SCAN+rVV10 is typically 25 to 35% too narrow, by our tests."], "structure": {"cell": {"a": 6.825, "c": 12.326}, "sites": [["Na", "2a", 0, 0, 0.25], ["Na", "4f", "1/3", "2/3", 0.5377], ["In", "2c", "1/3", "2/3", 0.25], ["Cl", "12i", 0.0444, 0.3608, 0.1279]], "relaxed_in": "r²SCAN+rVV10", "starting_structure": "a calculated one from the Materials Project"}, "values": {"r²SCAN_gap_without_the_coupling_eV": 4.58, "r²SCAN_gap_with_the_coupling_eV": 4.58, "valence_top_at": "near k = (0.62, −0.29, 0.08)", "conduction_bottom_at": "Γ", "valence_spin_splitting_meV": 0, "valence_spin_splitting_coefficient_α_eV_Å": 0, "conduction_spin_splitting_meV": 0, "conduction_spin_splitting_coefficient_α_eV_Å": 0}, "ground_state": {"method": "r²SCAN+rVV10", "program": "dft", "energy_above_hull_meV_per_atom": 0, "magnetic_order": "none"}, "notes_on_the_results": {"notes": ["Without the coupling, neither edge is a threefold level that lies clear of the other bands, so no split-off energy is given."]}, "run_times": {"this_property": ["r²SCAN single point, 2 runs (20 atoms): 9 s (32 k-points) and 13 s (75 k-points) on 4 vCPUs (AMD EPYC).", "r²SCAN single point with band energies (20 atoms, 32 k-points, bands at 25 k-points): 6 s on 16 vCPUs (AMD EPYC).", "r²SCAN single point with band energies (20 atoms, 32 k-points, bands at 16 k-points): 16 s on 4 vCPUs (AMD EPYC).", "r²SCAN+SOC single point with band energies (20 atoms, 32 k-points, with a search for the band edges over many further k-points): 22 s on 16 vCPUs (AMD EPYC).", "Together these used 10 vCPU-minutes."]}}